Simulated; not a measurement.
{"formula": "Ba6Bi2SbP", "space_group": "P2_1/c", "property": "Bader charges", "method": {"name": "r²SCAN+rVV10, with Bader's analysis of the density", "program": "our DFT code", "known_error": "In our tests on over 100 crystals, our DFT code's and VASP's mean charges of an element differed by 0.01 e in the median, and by about 0.3 e at most, in perchlorates, where our DFT code's match a calculation with all the electrons."}, "notes": ["A Bader charge is not an oxidation state: in a salt it's usually smaller, and in an alloy it also counts how the atoms share the space.", "Our own script averages the atoms' charges, and gives any maximum of the density on a bond between two like atoms of a non-metal or metalloid to those atoms.", "The values leave out spin–orbit coupling.", "The remaining notes are on the crystal's structure and ground state.", "Without spin–orbit coupling, the gap in r²SCAN+rVV10 of a compound of Pb, Bi or Po can be far wider than the real one, as it is in PbTe and Bi₂Te₃.", "With spin–orbit coupling a gap in r²SCAN+rVV10 is usually too narrow, so it needn't be nearer the real one than the gap without."], "values": {"mean_charges_e": {"Ba": 1.27, "Bi": -1.88, "Sb": -1.9, "P": -1.95}, "mean_basin_volumes_Å3": {"Ba": 34.9, "Bi": 71.7, "Sb": 61.0, "P": 45.4}}, "structure": {"cell": {"a": 8.42, "b": 9.091, "c": 14.648, "beta": 125.04}, "sites": [["Ba", "4e", 0.1304, 0.181, 0.4357], ["Ba", "4e", 0.2569, 0.6978, 0.4319], ["Ba", "4e", 0.3959, 0.0655, 0.2595], ["Bi", "4e", 0.2219, 0.0799, 0.7494], ["Sb", "2a", 0, 0, 0], ["P", "2d", 0.5, 0, 0.5]], "relaxed_in": "r²SCAN+rVV10", "starting_structure": "a calculated one from the Alexandria database"}, "ground_state": {"method": "r²SCAN+rVV10", "program": "our DFT code", "energy_above_hull_meV_per_atom": 45, "magnetic_order": "none"}, "run_times": {"this_property": ["Our DFT code, r²SCAN+rVV10 single point with Bader charges (20 atoms, 54 k-points): 35 s on 16 vCPUs (AMD EPYC)."]}}